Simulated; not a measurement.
{"formula": "NaCa2InCl8", "space_group": "P2/m", "property": "refractive index and optical absorption", "method": {"name": "r²SCAN+rVV10 by independent particles, moved to HSE06's gap, without excitons, local fields, phonons or spin–orbit coupling", "program": "dft", "known_error": "In our tests on 54 crystals with direct gaps over 1.2 eV, it missed the refractive index measured below the gap by 3% on average, while Abbe numbers were about a quarter too high, and absorption near the edge was often only half the measured."}, "notes": ["The onsets rest on HSE06's gap, which is too narrow in such halides, and leave out excitons, which lower a real edge and so take back part of that error. In our tests on five, that gap lay from 1.5 eV under the measured edge of absorption to 0.3 above it.", "Coordinates of k are in the reciprocal axes of the conventional cell.", "The remaining notes are on the crystal's structure and ground state.", "The gap of a halide in r²SCAN+rVV10 is typically 25 to 35% too narrow, by our tests."], "structure": {"cell": {"a": 6.046, "b": 8.134, "c": 6.36, "beta": 90.18}, "sites": [["Na", "1a", 0, 0, 0], ["Ca", "2l", 0.5, 0.2464, 0.5], ["In", "1b", 0, 0.5, 0], ["Cl", "2m", 0.2644, 0, 0.3384], ["Cl", "2n", 0.2477, 0.5, 0.3335], ["Cl", "4o", 0.2325, 0.2745, 0.8479]], "relaxed_in": "r²SCAN+rVV10", "starting_structure": "a calculated one from the Alexandria database"}, "values": {"refractive_index_at_long_wavelengths": 1.72, "electronic_permittivity": 2.95, "refractive_index_at_589_nm": 1.74, "refractive_index_at_589_nm_by_polarisation": {"at 33° from c": 1.73, "at 32° from a": 1.74, "along b": 1.76}, "birefringence_at_long_wavelengths": 0.026, "birefringence_at_589_nm": 0.028, "abbe_number": 39, "onset_of_direct_absorption_at_1_per_μm_eV": 4.88, "onset_above_band_gap_eV": 0.12, "onset_of_direct_absorption_at_10_per_μm_eV": 5.4, "direct_absorption_at_589_nm_per_μm": 0, "efficiency_of_an_ideal_solar_cell_0.5_μm_thick_by_direct_absorption_percent": 0.0}, "ground_state": {"method": "r²SCAN+rVV10", "program": "dft", "energy_above_hull_meV_per_atom": 26, "magnetic_order": "none"}, "notes_on_the_results": {"notes": ["Every transition is moved up by 0.84 eV, which makes the least direct gap 4.84 eV, as in HSE06. The band gap in HSE06 is 4.76 eV, and without phonons nothing is absorbed between the two.", "The transition across r²SCAN+rVV10's least direct gap, at the zone-boundary point k = (0.5, 0, −0.5), is forbidden or nearly so: its Kane energy 2|p|²/m is under 0.01 eV. The first transition at that point whose mean Kane energy is 1 eV or more lies 1.45 eV higher.", "Some polarisation reaches 1 per μm at 4.85 eV, and at 5.02 eV all of them do, a spread of 0.18 eV. The first polarisation lies at 11° from a and the last along b, 90° apart.", "Up to 12 eV, the mean ε₂, smoothed by 0.1 eV, has peaks of 0.67 at 5.4 eV, 0.80 at 6.5 eV, 3.9 at 8.2 eV and 4.4 at 9.7 eV."]}, "run_times": {"this_property": ["HSE06 single point with band energies (12 atoms, 3×3×3 k-mesh, bands at 7 k-points): 24 s on 16 vCPUs (Intel Xeon).", "r²SCAN+rVV10 single point with independent-particle optics (12 atoms, 60 k-points, 116 bands, k·p interpolation between the k-points): 2.1 min on 4 vCPUs (Intel Xeon).", "r²SCAN+rVV10 single point with independent-particle optics (12 atoms, 60 k-points, 1 k-point for the optics, 39 empty bands): 32 s on 4 vCPUs (Intel Xeon).", "Together these used 17 vCPU-minutes."]}}